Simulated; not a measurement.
{"formula": "Y3RhIr2InSn2", "space_group": "Amm2", "property": "plasma frequency and Fermi velocity", "method": {"name": "r²SCAN", "program": "The DFT code and BoltzTraP2 26.3.1", "known_error": "In our tests on 28 metals, its plasma frequencies missed the measured ones by 13% in the median and were mostly too high, most of all in the magnets Fe and FeSn, at 1.7 and 2.6 times the measured."}, "notes": ["BoltzTraP2 interpolated the bands from 1276 irreducible k-points. The sums over the Fermi surface are at 300 K, without spin–orbit coupling. The plasma frequency is Drude's, unscreened. All electrons are taken to have one mean free path λ, which isn't calculated. Correlations that make electrons heavier are left out."], "values": {"plasma_frequency_eV": 3.41, "rms_fermi_velocity_1e5_m_per_s": 3.47, "resistivity_times_mean_free_path_1e-16_ohm_m2": 17.0, "lowest_plasma_frequency_eV": 2.87, "highest_plasma_frequency_eV": 4.21, "resistivity_times_mean_free_path_along_best_axis_1e-16_ohm_m2": 12.3, "resistivity_times_mean_free_path_along_worst_axis_1e-16_ohm_m2": 21.5}, "structure": {"cell": {"a": 3.852, "b": 13.015, "c": 7.554}, "sites": [["Y", "2a", 0, 0, 0], ["Y", "4d", 0, 0.2041, 0.388], ["Rh", "2a", 0, 0, 0.5977], ["Ir", "4e", 0.5, 0.1684, 0.0882], ["In", "2b", 0.5, 0, 0.3321], ["Sn", "4e", 0.5, 0.1291, 0.7207]], "relaxed_in": "r²SCAN", "starting_structure": "a calculated one from the Open Quantum Materials Database"}, "ground_state": {"method": "r²SCAN", "program": "dft", "energy_above_hull_meV_per_atom": 4, "magnetic_order": "none"}, "notes_on_the_results": {"notes": ["The plasma frequency is 4.21 eV along a, 2.98 along c and 2.87 along b, with a root mean square of 3.41. On their own k-mesh, these sums have 0.78 states per eV and atom at the Fermi level.", "The resistivity times λ is 12.3 × 10⁻¹⁶ Ω m² along a, 20.8 along c and 21.5 along b, with a harmonic mean of 17.0."]}, "run_times": {"this_property": ["r²SCAN single point with band energies (9 atoms, 210 k-points, bands at 81 k-points): 30 s on 4 vCPUs (AMD EPYC).", "r²SCAN single point with band energies, 6 runs (9 atoms, 210 k-points): from 19 s (bands at 195 k-points) to 47 s (bands at 1,276 k-points) on 16 vCPUs (AMD EPYC), summing to 2.8 min.", "BoltzTraP2, band interpolation and Boltzmann transport, 4 runs (9 atoms, 6 bands): from 4 s (195 irreducible k-points) to 11 s (1,276 irreducible k-points) on 4 vCPUs (AMD EPYC), summing to 27 s.", "Together these used 48 vCPU-minutes."]}}